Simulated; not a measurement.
{"material": "amorphous Co₂₅Cu₁₈.₈Nb₁₈.₈Ti₁₈.₈Zr₁₈.₈", "nominal_atomic_percent": {"Co": 25.0, "Cu": 18.8, "Nb": 18.8, "Ti": 18.8, "Zr": 18.8}, "how_its_cells_were_made": "The learned potential PET-OMat-S 1.0 cooled 6 melts of about 96 atoms (starting temperature 1700 to 1900 K) at 13 to 15 K/ps, with its pressure corrected to DFT's, to 45% of their starting temperature, and then to 300 K in a few ps. VASP, in r²SCAN at one k-point, with collinear spin from a ferromagnetic start, then relaxed each glass's atoms and volume at 0 K. So fast a quench leaves more disorder than a real glass has, and the composition may really crystallise or unmix.", "cell": "Number 3 of 5. One cell's values scatter about the glass's.", "atoms_in_the_cell": {"Co": 24, "Cu": 18, "Nb": 18, "Ti": 18, "Zr": 18}, "structure": {"method": "A learned potential's quench, relaxed in r²SCAN by VASP.", "cubic_cell_side_angstrom": 11.451, "positions_angstrom": {"Co": [[2.0, 5.88, 10.91], [8.22, 1.71, 2.77], [5.56, 7.34, 5.17], [2.28, 2.64, 2.88], [5.11, 8.82, 1.4], [7.66, 7.51, 8.86], [1.28, 0.09, 2.36], [9.07, 8.7, 3.77], [5.18, 10.51, 8.11], [5.3, 0.98, 10.4], [7.76, 6.47, 4.02], [1.67, 6.89, 4.59], [0.18, 8.16, 3.19], [10.77, 4.48, 2.33], [5.81, 4.47, 0.59], [4.49, 1.85, 0.99], [2.82, 9.18, 8.49], [2.5, 3.99, 7.18], [9.95, 3.15, 4.51], [1.47, 1.5, 9.88], [3.6, 8.51, 6.16], [7.1, 0.43, 6.7], [4.6, 9.9, 3.81], [11.07, 0.71, 0.19]], "Cu": [[8.34, 9.96, 5.74], [3.79, 6.72, 1.12], [3.5, 5.0, 3.56], [4.7, 4.7, 7.89], [7.93, 9.35, 1.2], [9.27, 7.64, 10.65], [8.48, 0.24, 0.77], [0.1, 8.08, 0.57], [4.57, 5.68, 10.26], [9.38, 3.82, 9.22], [9.74, 0.68, 4.63], [6.22, 3.41, 9.73], [3.91, 10.8, 0.36], [7.87, 2.93, 7.55], [5.52, 0.62, 4.7], [0.76, 5.53, 6.76], [7.57, 9.88, 8.1], [8.62, 4.73, 5.99]], "Nb": [[1.26, 10.33, 10.91], [9.51, 2.7, 0.23], [10.71, 1.59, 9.26], [2.23, 9.26, 1.75], [10.73, 3.0, 6.76], [1.17, 8.06, 6.79], [0.78, 3.46, 0.31], [10.88, 9.74, 5.19], [10.85, 1.96, 2.5], [9.94, 8.82, 7.61], [3.43, 4.14, 1.09], [3.35, 11.14, 6.34], [1.97, 9.65, 4.38], [7.61, 2.21, 5.1], [0.47, 7.94, 9.53], [5.5, 2.89, 3.07], [5.93, 11.25, 1.87], [10.78, 5.45, 11.12]], "Ti": [[7.76, 7.48, 6.19], [0.69, 4.19, 8.95], [5.83, 5.77, 2.51], [3.38, 5.98, 5.99], [6.83, 2.33, 0.76], [3.46, 0.5, 3.15], [3.85, 7.64, 3.53], [6.69, 8.42, 3.3], [2.24, 1.28, 0.6], [7.83, 10.98, 3.57], [7.1, 5.35, 8.31], [5.87, 9.81, 5.88], [2.65, 6.3, 8.7], [3.38, 8.35, 10.66], [8.01, 4.92, 11.05], [1.97, 1.89, 7.54], [9.43, 0.29, 7.19], [3.37, 11.44, 9.34]], "Zr": [[6.09, 4.85, 5.34], [1.23, 6.08, 2.08], [8.32, 4.27, 2.78], [7.69, 1.11, 9.5], [0.69, 10.76, 7.89], [3.69, 2.71, 5.21], [6.47, 7.19, 11.41], [9.39, 7.07, 1.86], [5.25, 7.77, 8.13], [10.36, 6.39, 4.75], [6.26, 10.01, 10.49], [0.93, 0.99, 4.88], [10.58, 10.26, 2.07], [1.0, 4.11, 4.49], [5.25, 1.78, 7.64], [9.77, 10.24, 10.24], [9.94, 6.13, 8.17], [3.49, 3.13, 9.86]]}}, "density": {"method": "The volume that VASP's r²SCAN gave after the learned potential's quench.", "known_error": "Against 31 measured amorphous metals it was 3% high on average, and its root-mean-square error in a change was 9%.", "g_per_cm3": 7.45}}